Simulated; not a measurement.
{"formula": "Ba4CdRu3O12", "space_group": "C2/m", "property": "relaxed structure and formation energy", "method": {"name": "r²SCAN", "program": "dft", "known_error": "On oxides and halides in our tests, it missed measured formation enthalpies by 0.07 eV per atom and volumes by 1% on average. Its competing phases and elements may have used any of our builds. Put on one zero, their energies agreed within 0.13 meV per atom in nine of ten, but about one magnetic run in fifty ended in another state."}, "notes": ["A learned potential took the relaxation's first steps, and DFT finished it. No distortion of lower symmetry was looked for, except any that an order of spins or orbitals brings, so the crystal may be unstable against one.", "The hull is built from a list of measured and predicted phases of these elements, in the same method. Most of those were relaxed by a learned potential and then loosely by DFT, which in a few left the potential's cell as it was.", "In our tests the cohesive energies of 22 transition metals missed by 0.4 eV per atom on average, and a compound carries its elements' errors in proportion.", "A label such as Ba1 counts that element's sites, in the structure's order.", "The formation energy is relative to bcc Ba, hcp Cd, hcp Ru and O₂ molecules.", "Our list of phases has no other structure of this formula, so none was compared.", "The calculation leaves out spin–orbit coupling, which is strong on Ru, and can change or remove the moments, and with them the order and any gap.", "r²SCAN can choose the wrong magnetic order, or give one to a crystal that really has none."], "caution": "Some of these results are doubtful; see the notes after them.", "values": {"formation_energy_eV_per_atom": -2.062, "energy_above_hull_meV_per_atom": 10, "cohesive_energy_eV_per_atom": 5.17, "band_gap_eV": 0.62, "gap_is_direct": false, "least_direct_gap_eV": 0.68, "density_g_per_cm3": 6.59, "volume_Å3_per_atom": 14.57, "magnetic_order": "ferrimagnetic", "kind_of_order_is_decided_in_this_method": false, "net_moment_μB_per_formula_unit": 2.0, "dimensions_of_bonding": 3, "is_polar": false, "nearest_neighbours_Å": {"Ru–O": 1.89, "Cd–O": 2.22, "Ba–O": 2.76}, "neighbours": {"Ba1 and Ba2": "12 O at 2.76 to 3.40 Å", "Cd": "6 O (4 at 2.22 and 2 at 2.26 Å) [CdO₆ octahedron]", "Ru1": "6 O (2 at 1.98 and 4 at 1.99 Å) and 2 Ru at 2.57 Å [RuO₆ octahedron, angles 86 to 94°]", "Ru2": "6 O (3 at 1.89, 2 at 2.07 and 1 at 2.08 Å) and 1 Ru at 2.57 Å [RuO₆ octahedron, uneven bonds, angles 82 to 95°]", "O1": "1 Ru at 1.89 Å, 1 Cd at 2.26 Å (Ru–O–Cd 168°) and 4 Ba (1 at 2.81, 2 at 2.96 and 1 at 3.40 Å)", "O2 and O4": "2 Ru at 1.98 to 2.08 Å (78 to 79° apart) and 4 Ba at 2.76 to 3.10 Å", "O3": "1 Ru at 1.89 Å, 1 Cd at 2.22 Å (Ru–O–Cd 166°) and 4 Ba at 2.82 to 3.26 Å"}, "shortest_distances_of_other_pairs_Å": {"Ba–Ru": 3.51, "Ba–Cd": 3.66}, "lowest_mixture_of_other_formulas": [{"formula": "Ba3CdRu2O9", "space_group": "P6_3/mmc", "share_of_atoms": 0.75, "formation_energy_eV_per_atom": -2.081, "structure_is_by_analogy": true}, {"formula": "BaRuO3", "space_group": "P6_3/mmc", "share_of_atoms": 0.25, "formation_energy_eV_per_atom": -2.047, "structure_is_from": "the Materials Project"}], "energy_above_that_mixture_meV_per_atom": 10}, "structure": {"cell": {"a": 10.226, "b": 5.876, "c": 10.41, "beta": 111.33}, "sites": [["Ba", "4i", 0.1295, 0, 0.3852], ["Ba", "4i", 0.2809, 0, 0.86], ["Cd", "2a", 0, 0, 0], ["Ru", "2d", 0, 0.5, 0.5], ["Ru", "4i", 0.4236, 0, 0.236], ["O", "4i", 0.2359, 0, 0.1111], ["O", "4i", 0.3782, 0, 0.6103], ["O", "8j", 0.0183, 0.2624, 0.8534], ["O", "8j", 0.1169, 0.2695, 0.6324]], "relaxed_in": "r²SCAN", "before_relaxation": {"source": "a guess, made by putting other elements into another crystal's structure, and relaxing or resizing it with learned potentials", "space_group": "C2/m", "cell": {"a": 10.144, "b": 5.837, "c": 10.431, "beta": 111.03}, "sites": [["Ba", "4i", 0.1286, 0, 0.3793], ["Ba", "4i", 0.2845, 0, 0.8678], ["Cd", "2a", 0, 0, 0], ["Ru", "2d", 0, 0.5, 0.5], ["Ru", "4i", 0.4225, 0, 0.2396], ["O", "4i", 0.2322, 0, 0.1172], ["O", "4i", 0.3816, 0, 0.6157], ["O", "8j", 0.0262, 0.2639, 0.8584], ["O", "8j", 0.1169, 0.2712, 0.6341]]}}, "notes_on_the_results": {"notes": ["Through its 12 O, Ba1 shares faces with 7 Ba, 1 Cd and 6 Ru, and corners with 9 Ba and 3 Ru. Through its 12 O, Ba2 shares faces with 7 Ba, 3 Cd and 4 Ru, and corners with 9 Ba and 3 Ru. Through its 6 O, Cd shares faces with 8 Ba, and corners with 6 Ru. Through its 6 O, Ru1 shares faces with 6 Ba and 2 Ru, and corners with 6 Ba. Through its 6 O, Ru2 shares faces with 7 Ba and 1 Ru, and corners with 3 Ba and 3 Cd.", "The relaxed crystal is itself among the listed phases, one built by analogy with a form of Ba₄PrRu₃O₁₂.", "The magnetic order is undecided, since most of the net moment is that of Ru spins, alone or in chains or layers, on which the other spins' couplings largely cancel, and no order was obtained that differs only in that these alternate.", "In its magnetic order, a distortion shifts atoms by up to 0.03 Å, which is averaged out in the structure that is given.", "The band gap runs from the top of the valence bands at a point near k = (0, 0.44, 0) in the majority spin to the bottom of the conduction bands at the zone-boundary point k = (1, 0, −0.5) in the other. The least direct gap within one spin lies at the zone-boundary point k = (0.5, 0.5, 0). Here k is in the reciprocal axes of the conventional cell.", "Without a U, the gap in r²SCAN of a compound with moments on an open d shell can be several times too narrow."]}, "run_times": {"relaxation_and_ground_state": ["The learned potential PET-MAD, first guess at the structure, which DFT may not use (20 atoms): 14 s on 4 vCPUs (AMD EPYC).", "r²SCAN single point, 4 runs (20 atoms): from 21 s (64 k-points, light settings) to 55 s (32 k-points, spin-polarised) on 4 vCPUs (Intel Xeon), summing to 2.7 min.", "r²SCAN single point, 24 runs (spin-polarised): from 11 s (20 atoms, 64 k-points, light settings) to 85 s (20 atoms, 192 k-points) on 16 vCPUs, summing to 12 min.", "r²SCAN relaxation, 10 runs (spin-polarised): from 25 s (20 atoms, 64 k-points, 7 steps) to 1.9 min (40 atoms, 36 k-points, 8 steps) on 16 vCPUs, summing to 8.6 min.", "r²SCAN single point with band energies, 2 runs (20 atoms, 147 k-points, spin-polarised): 65 s (bands at 46 k-points) and 2.1 min (bands at 152 k-points) on 16 vCPUs (Intel Xeon).", "Together these used 6.5 vCPU-hours."]}}